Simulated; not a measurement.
{"formula": "Re3B", "space_group": "Cmcm", "property": "the elastic constants, and the bulk, shear and Young's moduli", "method": {"name": "small strains, starting from the crystal as relaxed in r²SCAN+rVV10", "program": "our DFT code", "run_in": "r²SCAN+rVV10", "as_run": ["Our DFT code strained the relaxed crystal, in r²SCAN+rVV10."], "by_quantity": ["elastic constant C₁₁, elastic constant C₁₂, elastic constant C₁₃, elastic constant C₃₃, elastic constant C₄₄, elastic constant C₆₆: r²SCAN+rVV10; from a calculation that gave no moduli"], "in_general": "The cell is strained slightly along each independent direction, its atoms are relaxed, and the elastic constants are read from the stresses, in the ground state's own method and magnetic order. The moduli are Hill's means for a dense polycrystal at 0 K. They say how a perfect crystal gives at first, and nothing of when it yields or breaks. Our DFT code, VASP or ABINIT gives the forces and stresses, and our own scripts fit the constants to them. Outside our DFT code they also relax the atoms, and they correct VASP's stress for its cutoff.", "caveats": ["This is the usual orthorhombic Re₃B. A monoclinic form has been made under high pressure, of which we have no coordinates."]}, "notes": ["Our DFT code strained the relaxed crystal, in r²SCAN+rVV10."], "caution": "Some of these results are doubtful; see the notes after them.", "values": {"bulk_modulus_in_GPa": null, "shear_modulus_in_GPa": null, "Young's_modulus_in_GPa": null}, "structure": {"cell": {"a": 2.89, "b": 9.327, "c": 7.263}, "sites": [["Re", "4c", 0, 0.0753, 0.25], ["Re", "8f", 0, 0.3666, 0.0643], ["B", "4c", 0, 0.7542, 0.25]], "relaxed_in": "r²SCAN+rVV10", "starting_structure": "a measured one from the Crystallography Open Database"}, "notes_on_the_results": {"notes": ["Elastic constants in GPa (atoms relaxed under strains of about 2%, x along a and y in the plane of a and b): C₁₁ = 632, C₁₂ = 285, C₁₃ = 283, C₂₂ = 631, C₂₃ = 297, C₃₃ = 612, C₄₄ = −17.2, C₅₅ = 268, C₆₆ = 247.", "The crystal is mechanically unstable, and has no moduli: the strain ε₄ lowers its energy.", "A strain moves atoms by up to 0.09 Å, so a constant may depend on the strain's size."], "on_the_method": {"caveats": ["The crystal is mechanically unstable, and has no moduli: the strain ε₄ lowers its energy."]}}, "run_times": {"this_calculation": ["Our DFT code, r²SCAN+rVV10 relaxation in a fixed cell for the elastic constants, 7 runs (8 atoms, 5,290 k-points): from 44 s (3 steps) to 5.2 min (6 steps) on 16 vCPUs, summing to 19 min.", "Our DFT code, r²SCAN+rVV10 single point for the elastic constants (8 atoms, 5,290 k-points): 13 s on 16 vCPUs (AMD EPYC).", "Together these used 5.2 vCPU-hours."]}}